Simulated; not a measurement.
{"formula": "LaP5O14", "space_group": "P2_1/c", "property": "relaxed structure and formation energy", "method": {"name": "r²SCAN", "program": "dft", "known_error": "On oxides and halides in our tests, it missed measured formation enthalpies by 0.07 eV per atom and volumes by 1% on average. Its competing phases and elements may have used any of our builds. Put on one zero, their energies agreed within 0.13 meV per atom in nine of ten, but about one magnetic run in fifty ended in another state."}, "notes": ["A learned potential took the relaxation's first steps, and DFT finished it. No distortion of lower symmetry was looked for, except any that an order of spins or orbitals brings, so the crystal may be unstable against one.", "The hull is built from a list of measured and predicted phases of these elements, in the same method. Most of those were relaxed by a learned potential and then loosely by DFT, which in a few left the potential's cell as it was.", "A label such as P1 counts that element's sites, in the structure's order.", "The formation energy is relative to double hcp La, black P (measured enthalpies usually start from red P or else from white P, which lies higher) and O₂ molecules.", "The gap in r²SCAN is typically 20 to 30% too narrow, by our tests."], "structure": {"cell": {"a": 8.828, "b": 9.157, "c": 13.162, "beta": 90.67}, "sites": [["La", "4e", 0.2233, 0.1896, 0.0016], ["P", "4e", 0.0102, 0.5081, 0.7071], ["P", "4e", 0.1874, 0.7485, 0.4996], ["P", "4e", 0.2528, 0.5481, 0.1639], ["P", "4e", 0.2767, 0.5521, 0.8376], ["P", "4e", 0.4919, 0.0025, 0.8226], ["O", "4e", 0.0351, 0.6844, 0.992], ["O", "4e", 0.0824, 0.1187, 0.8466], ["O", "4e", 0.0866, 0.1125, 0.1539], ["O", "4e", 0.0882, 0.5665, 0.2043], ["O", "4e", 0.1328, 0.5989, 0.7741], ["O", "4e", 0.211, 0.589, 0.498], ["O", "4e", 0.27, 0.0935, 0.3831], ["O", "4e", 0.2747, 0.6915, 0.1007], ["O", "4e", 0.2824, 0.0877, 0.6087], ["O", "4e", 0.2971, 0.682, 0.9139], ["O", "4e", 0.3605, 0.5793, 0.2563], ["O", "4e", 0.4144, 0.582, 0.767], ["O", "4e", 0.4171, 0.1143, 0.1295], ["O", "4e", 0.4236, 0.1207, 0.883]], "relaxed_in": "r²SCAN", "before_relaxation": {"source": "a calculated one from the Materials Project", "space_group": "P2_1/c", "cell": {"a": 8.926, "b": 9.276, "c": 13.255, "beta": 90.56}, "sites": [["La", "4e", 0.2237, 0.1879, 0.0015], ["P", "4e", 0.0092, 0.507, 0.7059], ["P", "4e", 0.1867, 0.7482, 0.4997], ["P", "4e", 0.2538, 0.5466, 0.1636], ["P", "4e", 0.2748, 0.5506, 0.8377], ["P", "4e", 0.4928, 0.0026, 0.8226], ["O", "4e", 0.0333, 0.6882, 0.9931], ["O", "4e", 0.082, 0.1174, 0.8482], ["O", "4e", 0.0868, 0.1123, 0.1526], ["O", "4e", 0.0911, 0.5681, 0.2066], ["O", "4e", 0.1301, 0.5958, 0.7749], ["O", "4e", 0.2141, 0.5901, 0.4989], ["O", "4e", 0.2709, 0.0937, 0.3844], ["O", "4e", 0.2752, 0.6888, 0.0996], ["O", "4e", 0.2799, 0.0898, 0.609], ["O", "4e", 0.2943, 0.6818, 0.9126], ["O", "4e", 0.3643, 0.5789, 0.2543], ["O", "4e", 0.4111, 0.5819, 0.766], ["O", "4e", 0.4175, 0.1131, 0.1281], ["O", "4e", 0.4219, 0.12, 0.882]]}}, "values": {"formation_energy_eV_per_atom": -2.545, "energy_above_hull_meV_per_atom": 0, "cohesive_energy_eV_per_atom": 5.58, "band_gap_eV": 6.04, "gap_is_direct": true, "least_direct_gap_eV": 6.04, "density_g_per_cm3": 3.23, "volume_Å3_per_atom": 13.3, "magnetic_order": "none", "dimensions_of_bonding": 3, "is_polar": false, "nearest_neighbours_Å": {"P–O": 1.46, "La–O": 2.46}, "neighbours": {"La": "8 O at 2.46 to 2.56 Å [LaO₈ square antiprism]", "P1, P2, P3, P4 and P5": "4 O at 1.46 to 1.63 Å", "O1, O2, O3, O6, O7, O9, O13 and O14": "1 P at 1.46 to 1.48 Å and 1 La at 2.46 to 2.56 Å", "O4, O5, O8, O10, O11 and O12": "2 P at 1.56 to 1.63 Å (131 to 140° apart)"}, "lowest_mixture_of_other_formulas": [{"formula": "LaP3O9", "space_group": "C222_1", "share_of_atoms": 0.65, "formation_energy_eV_per_atom": -2.729, "structure_is_from": "the Materials Project"}, {"formula": "P2O5", "space_group": "Pnma", "share_of_atoms": 0.35, "formation_energy_eV_per_atom": -2.118, "structure_is_from": "the Materials Project"}], "energy_above_that_mixture_meV_per_atom": -30}, "notes_on_the_results": {"notes": ["Through its 8 O, La shares corners with 8 P. Through their 4 O, P1, P2 and P5 each share corners with 2 La and 2 P (P–O–P 131 to 140°). Through their 4 O, P3 and P4 each share corners with 1 La and 3 P (P–O–P 131 to 140°).", "Another structure of this formula, one from the Materials Project in space group Pmna, lies 1 meV per atom above the crystal, which counts as a tie, and has nearly the same volume.", "The relaxed crystal is itself among the listed phases, one from the Materials Project, and the Materials Project or the COD lists a sample in its space group.", "No moments survive from a start with parallel spins.", "The band gap is direct, at Γ. The conduction bands are as low at the zone-boundary point k = (0.5, 0.5, 0), to within 0.01 eV. Here k is in the reciprocal axes of the conventional cell."]}, "run_times": {"relaxation_and_ground_state": ["The learned potential PET-MAD, first guess at the structure, which DFT may not use (80 atoms): 32 s on 4 vCPUs (Intel Xeon).", "r²SCAN single point, 2 runs (80 atoms): 34 s (12 k-points, spin-polarised) and 36 s (36 k-points) on 16 vCPUs (AMD EPYC).", "r²SCAN relaxation (80 atoms, 12 k-points, 7 steps): 41 s on 16 vCPUs (AMD EPYC).", "r²SCAN single point with band energies, 2 runs (80 atoms, 12 k-points): 37 s (bands at 20 k-points) and 66 s (bands at 50 k-points) on 16 vCPUs (AMD EPYC).", "Together these used 59 vCPU-minutes."]}}